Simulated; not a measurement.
{"formula": "MnPd4Au", "space_group": "C2/m", "property": "electric field gradients and quadrupole couplings", "method": {"name": "r²SCAN", "program": "our DFT code", "known_error": "These runs use our DFT code's usual PAW data, as the ground state did."}, "notes": ["The gradients are for atoms at rest. Vzz is the tensor's principal value of largest size. A coupling is the size of eQVzz/h, for the isotope's tabulated quadrupole moment Q (Stone, IAEA, INDC(NDS)-0833, 2021). A site's number counts its element's sites in the structure's order.", "Spin–orbit coupling is left out, which can move the gradients at and beside Au. In our tests it moved some heavy elements' by next to nothing, and Bi's in Bi₂Se₃ by over half.", "The gradients are those of the magnetic state, whose order, uneven filling of the orbitals or slight distortion can give a site a gradient or an asymmetry that the structure's symmetry forbids. Where it makes a site's atoms differ, the largest is given. An NQR line leaves out the hyperfine field of that order, which would split it.", "The remaining notes are on the crystal's structure and ground state.", "r²SCAN can give a metal moments that are too large, or that the real one lacks, and can choose the wrong order."], "caution": "Some of these results are doubtful; see the notes after them.", "values": {"sites": {"Mn": {"Vzz_1e21_V_per_m2": 0.45, "asymmetry": 0.17, "isotope": "55Mn", "quadrupole_coupling_size_MHz": 3.58, "highest_NQR_line_MHz": 1.07}, "Pd1": {"Vzz_1e21_V_per_m2": -1.56, "asymmetry": 0.08, "isotope": "105Pd", "quadrupole_coupling_size_MHz": 25.0, "highest_NQR_line_MHz": 7.48}, "Pd2": {"Vzz_1e21_V_per_m2": 1.86, "asymmetry": 0.55, "isotope": "105Pd", "quadrupole_coupling_size_MHz": 29.6, "highest_NQR_line_MHz": 8.44}, "Au": {"Vzz_1e21_V_per_m2": 8.29, "asymmetry": 0.42, "Vzz_axis": "towards a neighbouring Mn", "isotope": "197Au", "quadrupole_coupling_size_MHz": 110, "highest_NQR_line_MHz": 56.4}}}, "structure": {"cell": {"a": 4.822, "b": 8.38, "c": 4.815, "beta": 108.98}, "sites": [["Mn", "2a", 0, 0, 0], ["Pd", "4g", 0, 0.3326, 0], ["Pd", "4h", 0, 0.1653, 0.5], ["Au", "2d", 0, 0.5, 0.5]], "relaxed_in": "r²SCAN", "starting_structure": "a calculated one from the Alexandria database"}, "ground_state": {"method": "r²SCAN", "program": "our DFT code", "energy_above_hull_meV_per_atom": 8, "magnetic_order": "antiferromagnetic"}, "notes_on_the_results": {"notes": ["By Löwdin's projections in our DFT code, Au's d orbitals hold 9.69 electrons, and dxy + dx²−y² − (dxz + dyz)/2 − dz² is +0.01, with z along the axis of Vzz. These counts move charge from anions to cations, so they compare only between sites with like neighbours, and to about 0.03 electron. A positive imbalance makes Vzz more positive, but uneven p orbitals, which aren't counted, often outweigh it.", "The gradient at Pd1 and Pd2 is what is left of large parts that cancel. In our repeats of gradients over 0.3 × 10²¹ V/m² that passed our other checks, our DFT code's and VASP's sizes differed by over a quarter at 3 of 36 sites of Pd.", "The gradient at Au is less sure than the known error says. Those of linear gold(I) were 11 to 38% too small, and those of square-planar gold(III) up to 1.9 mm/s off, most of all where the measured one is near zero.", "At Mn, Pd1 and Pd2, a coarser mesh of k-points may change the gradient by up to a quarter, or by 0.04 × 10²¹ V/m² where it is small."]}, "run_times": {"this_property": ["Our DFT code, r²SCAN single point with electric field gradients (12 atoms, 1,100 k-points, spin-polarised): 2.5 min on 16 vCPUs (Intel Xeon).", "Our DFT code, r²SCAN single point with electric field gradients on a coarser k-mesh as a check (12 atoms, 500 k-points, spin-polarised): 2.0 min on 16 vCPUs (Intel Xeon).", "Our DFT code, r²SCAN single point (12 atoms, 500 k-points, spin-polarised): 86 s on 16 vCPUs (Intel Xeon).", "Together these used 94 vCPU-minutes."]}}